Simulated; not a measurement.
{"series": "The residual resistivity of RuAl (CsCl type) with S on sites of Al", "what_changes": "their number", "about": "These values are gathered from the members' own records, and the series may have further members that aren't given here. A pair of members is compared in the methods that have both. The methods disagree on it if two put it in opposite orders, each by more than any stated margin, and it's otherwise too close to tell if one is within that margin. Signs are counted likewise. A percentage is null where the mean size is within the margin. Agreement between methods doesn't show that they're right.", "quantities": [{"quantity": "the residual resistivity, in µΩ·cm", "methods_and_checks": ["The Kubo–Greenwood formula on plane-wave DFT in VASP, with our own extrapolation from an added scattering rate η to none, in three random supercells of about 200 sites, with their atoms at rest after relaxations by a learned potential and then PBEsol. The cells' scatter leaves a value unsure by several per cent or more, in all the methods alike, so close members' order is unsure. We didn't calculate whether a crystal would hold so much disorder. We compared about 680 of our results with about 3 defects for each 100 sites, in PBEsol, with the dilute limit by another method and program, which they needn't match exactly. In hosts with ample carriers, about 530 defects with no spin gave a median of 0.99 times that limit, with four fifths between 0.78 and 1.22 times, and all between 0.3 and 2.5. Another 70 weak scatterers, whose limit is under 5 µΩ·cm, gave 0.8 to 2.3 times, and 34 that were run with spin 0.2 to 1.9. In semimetals and other hosts with few carriers, 46 gave 0.1 to 3.3 times. That leaves out the cases that we call unresolved and ten whose guests lay in another place, and no larger amount was compared. The functionals share these errors, so their spread is no bound on them. This method narrowly passed its lab check on crystals. r²SCAN (or PBEsol, for three with moments) was off by a factor of 1.32 on average, where our limit for passing is 1.35, against the measured residual resistivities of 21 crystals with 2 to 26% of vacancies or solutes. It gave 0.6 to 1.3 times the measured value, but 3.5 times for one nitride whose perfect crystal is unstable. It put in the right order all ten pairs that differ only in amount, and whose measured values differ by over 20%. None had interstitials or exchanged atoms, and none was of NiAl, TiN, Ru, Mo, Rh or Ir."], "members": [{"member": "2.8 for each 100 of all its sites, which is 6% of its Al sites", "r²SCAN": 9.4, "PBEsol": 9.2, "LDA": 9.2}, {"member": "6.1 for each 100 of all its sites, which is 12% of its Al sites", "r²SCAN": 21.9, "PBEsol": 22.4, "LDA": 22.4}, {"member": "11.8 for each 100 of all its sites, which is 24% of its Al sites", "r²SCAN": 49.9, "PBEsol": 50.1, "LDA": 50.2}], "agreement": {"margin": 2.0, "all methods": {"on_each_member's_sign": {"agree": 3, "disagree": 0}, "on_each_pair's_order": {"agree": 3, "disagree": 0}}, "PBEsol against r²SCAN": {"on_each_member's_sign": {"agree": 3, "disagree": 0}, "on_each_pair's_order": {"agree": 3, "disagree": 0}, "mean_difference": 0.167, "mean_absolute_difference_as_percent_of_the_mean_size": 1.1, "mean_absolute_difference_in_changes_between_members_as_percent_of_their_mean_size": 1.7}, "LDA against r²SCAN": {"on_each_member's_sign": {"agree": 3, "disagree": 0}, "on_each_pair's_order": {"agree": 3, "disagree": 0}, "mean_difference": 0.2, "mean_absolute_difference_as_percent_of_the_mean_size": 1.2, "mean_absolute_difference_in_changes_between_members_as_percent_of_their_mean_size": 1.7}}}]}